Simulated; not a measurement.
{"property": "XPS core-level shifts at a defect", "host": "monoclinic HfO₂", "formula": "HfO2", "space_group": "P2_1/c", "defect": "Ta on a site of Hf next to an interstitial H", "symbol": "Ta_Hf–H_i(0)", "charge": 0, "series": ["Core-level shifts of Ta in monoclinic HfO₂", "Core-level shifts of the host's atoms around a guest on a site of Hf next to an interstitial H in monoclinic HfO₂"], "method": "Every value is calculated by DFT, and not measured, in the plane-wave PAW program VASP 6.6.1. The cell has 144 sites, on a lattice from r²SCAN in our DFT code, with one mean-value k-point, a cutoff of 410 eV and the PAW files H, Hf_sv_GW, O and Ta_pv. The start is the lowest state of this charge in an earlier search of many sites, shapes and spins, in r²SCAN and HSE06. Its relaxation is in the meta-GGA r²SCAN, as a closed shell. That state's bonds, charges and core levels are used to choose at most three atoms, within 5.5 Å of the defect. On that structure, r²SCAN, the screened hybrid HSE06 and the GGA PBEsol give each one's binding energy as the difference of two total energies (ΔSCF), without and with a whole core hole. Its electron leaves the cell, the valence electrons relax, and the atoms and the other core electrons are held. The hole has no spin, and there is no spin–orbit coupling. Such an energy holds a constant of the PAW file, so only its shift is given, from a reference in the same supercell. Our own code aligns each cell with the perfect one by its far atoms' core levels, and takes out the potential of a charged defect's images, as Kumagai and Oba's point charges (Phys. Rev. B 89, 195205) in the crystal's calculated static permittivity. Bader charges are from critic2, with the smooth valence density summed in the whole density's basins, so they can differ from all-electron ones. The warm-ups start from neutral atoms' density, which in a charged cell draws a harmless warning from VASP's mixer (BRMIX).", "definitions": "A positive shift is to a higher binding energy. It's that between two peaks of one sample, with one Fermi level, in the limit of few defects. A defect that moves the Fermi level also moves all the peaks together, which isn't counted. A charged defect's own potential is counted, with no screening by free carriers or by a nearby defect of the other sign. The initial-state part is from the Kohn–Sham core level in the ground state, and the screening part is the rest, which is negative where the electrons screen the hole better than at the reference. The final state is the one that an SCF with a closed shell reached, and there are no satellites, widths or intensities. Few atoms lie beside a dilute defect, so a shift doesn't show that its peak could be seen. A small v is a vacancy.", "lab_check": "This method missed its lab check, whose mark was a mean miss of 25%. On 36 shifts of a host's atom with one or two known bonds changed, r²SCAN's mean miss was 0.63 eV, or 56% of the measured shifts' mean size (59% in HSE06 and 52% in PBEsol). Of the 34 that were measured at 0.3 eV or more, it gave 33 the right sign and 1 almost no shift, but it gave the smaller shift of Si–H in silicon the wrong sign. All are lines of O, C, Si, Ge or As, so no metal's line was checked, and none was measured at a lone defect in a bulk crystal. They are of the same bond at a surface, at an interface or in a film, where its strain, screening and charge differ. Our shift was too large in 13 of the 14 where our defect was charged (mostly O–H), and too small in 15 of the 22 where it was neutral. On 6 shifts between two forms of a guest, mostly in heavily doped or implanted samples, r²SCAN's mean miss was 2.55 eV (89%), with every sign right. Most of that miss is from two shifts in SiO₂ between forms of opposite charge, which it made about 2.5 times too large.", "known_error": "In our tests in r²SCAN, a cell about twice as large moved 35 shifts at 16 charged defects by a mean 0.02 eV (1.5% of their mean size) and at most 0.08, and 12 shifts at 6 neutral ones by a mean 0.04 eV (6%) and at most 0.15, at a deep defect in silicon. A cutoff of 600 eV with harder PAW files for the light elements moved 20 shifts by a mean 0.01 eV (0.7%). Like atoms' core levels in the perfect cells differ by up to 0.04 eV, and mostly by under 0.01, so a shift of under 0.1 eV means little. Searching 61 defects again, with three times the random moves, found a lower state at 7 of their 183 stable charges (4%).", "notes": ["H has no core level.", "In our test on one pair of gas molecules, the frozen core of this PAW file for Ta made the Ta 4f shift 16% larger than all-electron ΔSCF's in PySCF."], "lines": [{"line": "Ta 4f", "atom": "Ta1", "which": "the defect's own Ta", "neighbours_in_r²SCAN": "1 H at 1.73 Å and 7 O at 1.97 to 2.29 Å", "Bader_charge_in_r²SCAN_e": 2.76, "against": "the line of Ta_Hf(+1) in the same crystal", "shift_eV": {"r²SCAN": -1.14, "HSE06": -1.27, "PBEsol": -1.08}, "agreement_between_methods": "The three methods agree on the sign. They span 0.19 eV, or 16% of their mean size.", "parts_in_r²SCAN_eV": {"initial_state": -1.05, "screening": -0.09}, "alignment_and_images_included_in_r²SCAN_eV": -0.17, "reference_sites_in_r²SCAN": [{"neighbours": "7 O at 1.94 to 2.21 Å", "Bader_charge_e": 2.94}]}, {"line": "O 1s", "atom": "O3", "which": "the O whose bonds the defect changes most, or one of several such, which is on or near a site of its own, 2.0 Å from the nearest part of the defect", "neighbours_in_r²SCAN": "1 Ta at 1.97 Å and 2 Hf at 2.09 to 2.18 Å", "Bader_charge_in_r²SCAN_e": -1.25, "against": "the line of O on the same kind of site in the perfect crystal", "shift_eV": {"r²SCAN": 0.33, "HSE06": 0.33, "PBEsol": 0.33}, "shift_from_the_mean_line_of_all_its_sites_eV": {"r²SCAN": 0.08, "HSE06": 0.07, "PBEsol": 0.09}, "agreement_between_methods": "The three methods agree on the sign. They span 0.00 eV, or 0% of their mean size.", "parts_in_r²SCAN_eV": {"initial_state": 0.46, "screening": -0.13}, "alignment_and_images_included_in_r²SCAN_eV": -0.04, "reference_sites_in_r²SCAN": [{"share": 0.5, "neighbours": "4 Hf at 2.14 to 2.25 Å", "Bader_charge_e": -1.35, "shift_from_the_mean_eV": 0.24}, {"is_this_atom's": true, "share": 0.5, "neighbours": "3 Hf at 2.04 to 2.14 Å", "Bader_charge_e": -1.29, "shift_from_the_mean_eV": -0.24}]}], "structure_in_r²SCAN": {"shape": "One Ta lies on a 7-fold site of Hf, with 1 H at 1.73 Å and 7 O at 1.97 to 2.29 Å. One H lies between the sites, with 1 Ta at 1.73 Å, 6 O at 2.12 to 2.43 Å and 1 Hf at 2.36 Å. Those two atoms are 1.73 Å apart.", "largest_force_eV_per_Å": 0.03, "triplet_above_the_closed_shell_at_this_structure_and_k_point_eV": 3.31, "nearest_and_most_shifted_atoms": {"columns": "atom, x, y and z (Å from the defect's middle), Bader charge (e), and initial-state shift (eV; Hf 4f, O 1s and Ta 4f) from its own site in the perfect crystal, or for one of the defect's own atoms from its reference", "rows": ["Ta1 -0.366 -0.030 0.784 +2.76 -1.05", "H2 0.366 0.030 -0.784 -0.37 –", "O3 1.251 1.040 1.127 -1.25 +0.46", "O4 0.625 -1.735 0.376 -1.26 +0.26", "O5 -1.156 1.476 -0.475 -1.31 +0.10", "O6 0.311 -0.651 2.721 -1.27 +0.07", "O7 1.301 -0.810 -2.557 -1.28 -0.07", "O8 -1.970 -1.120 1.816 -1.34 +0.02", "O9 -1.636 -1.078 -0.721 -1.33 +0.06", "O10 -1.480 1.504 2.062 -1.34 -0.01", "Hf11 0.018 -2.131 -1.676 +2.65 +0.15", "O12 1.736 1.917 -1.462 -1.29 +0.01", "Hf13 2.907 0.401 -2.181 +2.65 +0.00", "O14 -0.636 1.509 -3.108 -1.35 +0.00", "Hf15 -2.225 0.412 -2.142 +2.65 +0.00", "Hf16 0.001 2.992 -1.721 +2.65 +0.04", "Hf17 -2.653 -2.618 0.456 +2.65 -0.10", "Hf18 -2.672 2.573 0.473 +2.65 -0.14", "Hf19 2.478 2.580 0.427 +2.65 +0.12", "O20 3.561 1.524 2.066 -1.35 +0.10"]}, "references": {"Ta_Hf(+1)": "One Ta lies on a 7-fold site of Hf, with 7 O at 1.94 to 2.21 Å."}, "primitive_cell_Å": ["5.1136 0.0000 -0.0068", "0.0000 5.1816 0.0000", "-0.8647 0.0000 5.2237"], "supercell_matrix": [[-1, 2, -1], [1, 2, 1], [2, -1, -1]], "nearest_image_Å": 12.4}, "run_times": ["r²SCAN relaxation in VASP, with core levels and a triplet's single point, 2 runs (144 to 145 atoms): 511 to 895 s each on 16 vCPUs (AMD EPYC).", "r²SCAN relaxation of the perfect cell in VASP, with core levels and Bader charges (144 atoms): 341 s on 16 vCPUs (AMD EPYC).", "r²SCAN single point in VASP, and its Bader charges in critic2, 3 runs (144 to 145 atoms): 268 to 324 s each on 16 vCPUs (AMD EPYC, Intel Xeon).", "r²SCAN single points without a core hole and with each, in VASP, from a semilocal warm-up, 3 runs (144 to 145 atoms): 668 to 891 s each on 16 vCPUs (AMD EPYC).", "HSE06 single point without a core hole, in VASP, from a semilocal warm-up, 3 runs (144 to 145 atoms): 1,096 to 1,951 s each on 16 vCPUs (AMD EPYC, Intel Xeon).", "HSE06 single point with a core hole, in VASP, from a semilocal warm-up, 5 runs (144 to 145 atoms): 1,254 to 2,114 s each on 16 vCPUs (AMD EPYC, Intel Xeon).", "PBEsol single points without a core hole and with each, in VASP, from a semilocal warm-up, 3 runs (144 to 145 atoms): 313 to 549 s each on 16 vCPUs (AMD EPYC).", "PBEsol single point without a core hole, in VASP, from a semilocal warm-up (144 atoms): 222 s on 16 vCPUs (AMD EPYC)."]}